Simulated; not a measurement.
{"material": "amorphous C₈₆H₁₄ at 2.292 g/cm³", "family": "covalent amorphous films", "design": {"base": "C", "second": "H", "second_percent": 14, "third": null, "third_percent": 0, "fourth": null, "fourth_percent": 0, "packing": 72}, "nominal_atomic_percent": {"C": 86.0, "H": 14.0}, "method": "One cell of this glass, which learned potentials quenched from the melt and DFT then relaxed. One cell's values scatter about the glass's. Springs hindered gas molecules from forming while it was hot, and where there is Si they also hinder any O from bonding to C or H. The density is an input. So fast a quench leaves far more dangling bonds than a real film has, and the composition may really crystallise or unmix. VASP then calculated the cells in r²SCAN+rVV10 at one k-point, without spin. A cell counts as relaxed if no force is over 0.15 eV/Å. A learned potential proposes how the ions follow a strain or a field, and directions in which it slides are pinned. That can leave one cell's modulus a fifth too high. The moduli are Voigt's averages, an upper bound. Neighbours are counted within 0.4 Å of the sum of their covalent radii but not across four-membered rings, and their means are over the atoms other than hydrogen. The mean bond length averages each kind of bond's median, and leaves out bonds to hydrogen. The formation energy is from the elements' crystals and molecules, whose runs had their own cutoff and k-meshes, with no correction. The electrons' responses are plain r²SCAN's. The spectrum is of independent electrons on a finer mesh, with the empty bands raised by HSE06's shift. The index is at 633 nm, from ε∞ in a finite field, with that spectrum's dispersion. A defect's absorption can pull a cell's index below √ε∞.", "check_against_measurements": {"summary": "Against measurements on deposited films, at their measured densities, this method's mean error, and its root-mean-square error in a change, were: Young's modulus 15% high and 31% (9 cases, and 4 with no value); index 31% high and 76% (10 cases, and 7 with no value); dielectric constant κ 4% low and 23% (13 cases, and 1 with no value). Over amorphous materials of all sorts, they were 1% high and 2% for 50 bond lengths, and 1% high and 13% for 53 coordination numbers. The index did no better than predicting no change. No formation energy or thermal conductivity was compared.", "properties": {"Young's modulus": {"bar": "missed, with an error in a change of 31%, against a bar of 22% and 143% for predicting no change", "least_change_taken_as_resolved": "37%"}, "dielectric constant κ": {"bar": "missed, with an error in a change of 23%, against a bar of 15% and 40% for predicting no change", "least_change_taken_as_resolved": "27%"}, "mean bond length": {"bar": "missed, with an error in a change of 2.7% among films, against a bar of 2% and 22% for predicting no change", "least_change_taken_as_resolved": "4%"}, "mean coordination number": {"bar": "missed, with an error in a change of 13% (15% among films), against a bar of 10% and 69% for predicting no change", "least_change_taken_as_resolved": "17%"}}, "failed": {"refractive index": "an error in a change of 76%, against a bar of 3.5% and 18% for predicting no change"}}, "atoms_in_the_cell": {"C": 97, "H": 16}, "density_g_per_cm3": 2.292, "youngs_modulus_gpa": 302.856, "mean_coordination": 3.299, "mean_bond_length_angstrom": 1.476, "formation_energy_ev_per_atom": 0.456, "pressure_gpa": 0.175, "bulk_modulus_gpa": 183.994, "shear_modulus_gpa": 123.548, "hse06_gap_between_levels_at_gamma_ev": 0.262, "failures": ["It gave no response to a field. Its gap in r²SCAN is under 0.25 eV, which is too narrow for a finite field."], "structure_from_the_learned_potential": {"cubic_cell_side_angstrom": 9.494, "positions_angstrom": {"C": [[0.164, 4.379, 0.903], [0.37, 3.68, 8.007], [6.626, 3.931, 7.296], [4.62, 3.286, 0.642], [5.849, 9.36, 9.405], [8.328, 4.408, 1.162], [2.922, 0.602, 1.587], [2.29, 2.237, 7.256], [3.65, 1.587, 6.943], [1.422, 8.306, 6.699], [1.269, 8.84, 8.132], [6.214, 1.299, 1.936], [7.511, 3.161, 6.193], [1.48, 3.519, 4.376], [2.339, 1.842, 8.562], [8.244, 0.791, 9.343], [4.851, 2.688, 8.732], [5.373, 4.878, 2.196], [2.776, 8.149, 4.719], [6.508, 5.477, 7.626], [2.179, 3.015, 2.009], [6.917, 1.482, 3.115], [1.884, 0.826, 5.09], [7.942, 0.848, 5.115], [9.081, 6.552, 3.56], [1.321, 1.724, 9.488], [0.955, 8.077, 9.385], [6.294, 2.26, 9.126], [1.465, 5.714, 8.608], [3.349, 5.958, 3.07], [2.439, 9.136, 5.748], [6.784, 5.67, 8.98], [2.929, 0.28, 2.975], [8.173, 8.776, 2.964], [6.276, 6.618, 5.438], [1.209, 6.754, 0.032], [2.008, 4.598, 6.423], [5.541, 7.747, 7.623], [8.905, 5.045, 5.427], [3.101, 8.423, 3.416], [3.982, 4.849, 2.256], [2.415, 2.658, 3.526], [8.593, 7.479, 5.936], [6.082, 5.748, 3.123], [5.757, 5.722, 4.513], [5.917, 3.989, 1.165], [9.283, 1.759, 9.077], [8.748, 3.635, 5.753], [7.387, 7.412, 5.083], [3.861, 1.504, 8.504], [6.679, 6.918, 0.08], [1.325, 3.335, 6.847], [6.226, 0.045, 1.341], [9.257, 5.245, 4.043], [0.002, 8.518, 6.059], [8.777, 2.844, 8.432], [4.804, 2.356, 6.461], [2.407, 1.225, 3.878], [3.442, 7.332, 2.555], [7.08, 1.876, 5.738], [3.768, 7.784, 1.226], [5.688, 1.575, 5.801], [0.616, 4.268, 3.388], [7.31, 7.214, 1.374], [2.574, 6.88, 5.188], [1.99, 6.928, 6.481], [2.803, 5.751, 4.384], [7.706, 0.525, 3.764], [9.184, 0.387, 5.741], [3.557, 9.086, 0.737], [8.832, 6.091, 6.324], [5.963, 6.569, 6.899], [7.284, 3.33, 8.62], [6.923, 6.722, 2.704], [3.828, 0.122, 6.404], [3.482, 3.762, 1.48], [6.828, 0.914, 8.786], [5.882, 2.466, 1.103], [0.67, 1.38, 5.575], [6.094, 7.958, 8.874], [7.797, 7.412, 3.671], [1.907, 5.782, 7.244], [0.97, 3.988, 2.079], [0.251, 8.735, 1.026], [7.149, 4.433, 0.244], [2.283, 4.592, 5.079], [0.105, 8.416, 2.365], [4.273, 8.691, 7.595], [4.329, 0.078, 8.955], [0.536, 2.864, 5.508], [5.122, 3.458, 7.364], [7.424, 8.721, 1.612], [0.552, 7.216, 2.891], [5.014, 0.287, 5.41], [8.487, 9.298, 0.686], [0.769, 4.542, 9.007], [2.028, 1.696, 1.246]], "H": [[1.446, 6.718, 2.604], [4.446, 4.307, 7.251], [8.07, 4.216, 2.194], [5.081, 4.956, 4.868], [4.705, 0.362, 4.373], [3.493, 7.941, 7.733], [6.889, 0.778, 7.702], [0.563, 0.153, 8.037], [8.346, 6.875, 1.241], [4.174, 7.058, 0.536], [2.197, 9.329, 8.372], [5.7, 8.944, 5.465], [6.873, 2.464, 3.567], [3.434, 2.974, 3.776], [0.924, 6.348, 0.984], [8.869, 5.848, 7.375]]}}, "structure_relaxed_by_dft": {"cubic_cell_side_angstrom": 9.494, "positions_angstrom": {"C": [[0.139, 4.387, 0.912], [0.379, 3.687, 8.05], [6.611, 3.932, 7.29], [4.612, 3.298, 0.609], [5.845, 9.342, 9.401], [8.299, 4.379, 1.162], [2.949, 0.617, 1.555], [2.3, 2.253, 7.273], [3.657, 1.594, 6.932], [1.42, 8.312, 6.702], [1.252, 8.824, 8.152], [6.209, 1.283, 1.934], [7.514, 3.17, 6.198], [1.48, 3.535, 4.381], [2.317, 1.766, 8.543], [8.228, 0.787, 9.357], [4.834, 2.684, 8.716], [5.354, 4.875, 2.19], [2.797, 8.156, 4.714], [6.501, 5.469, 7.624], [2.16, 3.023, 2.016], [6.932, 1.484, 3.12], [1.898, 0.849, 5.089], [7.952, 0.859, 5.119], [9.1, 6.572, 3.588], [1.286, 1.721, 9.49], [0.964, 8.067, 9.417], [6.275, 2.236, 9.106], [1.516, 5.715, 8.653], [3.348, 5.964, 3.07], [2.443, 9.143, 5.744], [6.777, 5.659, 8.978], [2.948, 0.3, 2.951], [8.173, 8.772, 2.974], [6.259, 6.593, 5.436], [1.27, 6.748, 0.086], [2.012, 4.627, 6.436], [5.532, 7.739, 7.615], [8.915, 5.07, 5.445], [3.136, 8.436, 3.405], [3.96, 4.868, 2.239], [2.413, 2.673, 3.526], [8.592, 7.5, 5.955], [6.076, 5.747, 3.104], [5.741, 5.715, 4.51], [5.884, 3.975, 1.133], [9.242, 1.769, 9.084], [8.738, 3.65, 5.746], [7.39, 7.405, 5.088], [3.856, 1.48, 8.486], [6.697, 6.912, 0.07], [1.317, 3.36, 6.872], [6.214, 0.023, 1.351], [9.279, 5.259, 4.071], [0.008, 8.536, 6.067], [8.744, 2.846, 8.431], [4.797, 2.366, 6.429], [2.419, 1.242, 3.875], [3.468, 7.342, 2.55], [7.088, 1.865, 5.711], [3.776, 7.781, 1.214], [5.678, 1.591, 5.755], [0.611, 4.276, 3.397], [7.34, 7.205, 1.358], [2.597, 6.886, 5.195], [2.003, 6.942, 6.493], [2.816, 5.752, 4.393], [7.724, 0.53, 3.761], [9.208, 0.414, 5.745], [3.561, 9.084, 0.717], [8.812, 6.113, 6.356], [5.951, 6.558, 6.888], [7.263, 3.315, 8.604], [6.919, 6.712, 2.691], [3.83, 0.128, 6.384], [3.445, 3.787, 1.449], [6.82, 0.89, 8.775], [5.882, 2.437, 1.101], [0.684, 1.399, 5.566], [6.091, 7.945, 8.872], [7.8, 7.409, 3.675], [1.958, 5.796, 7.275], [0.95, 3.99, 2.084], [0.274, 8.761, 1.047], [7.117, 4.423, 0.242], [2.275, 4.607, 5.088], [0.127, 8.446, 2.397], [4.28, 8.682, 7.573], [4.339, 0.064, 8.938], [0.549, 2.891, 5.52], [5.098, 3.47, 7.351], [7.434, 8.706, 1.606], [0.57, 7.249, 2.94], [5.017, 0.289, 5.381], [8.493, 9.308, 0.714], [0.767, 4.555, 9.032], [2.038, 1.734, 1.219]], "H": [[1.504, 6.782, 2.73], [4.422, 4.323, 7.231], [8.033, 4.106, 2.178], [5.036, 4.963, 4.847], [4.719, 0.321, 4.335], [3.495, 7.933, 7.717], [6.898, 0.741, 7.691], [0.536, 0.131, 8.066], [8.371, 6.859, 1.223], [4.166, 7.041, 0.523], [2.187, 9.304, 8.41], [5.714, 8.949, 5.463], [6.878, 2.474, 3.563], [3.443, 2.985, 3.762], [1.027, 6.349, 1.059], [8.793, 5.862, 7.407]]}}, "run_times": ["melt and quenches on learned NEPs in LAMMPS, and an anneal on PET-MAD-S 1.6, 6 runs (113 to 114 atoms): 5,713 to 8,437 s each on 4 vCPUs (AMD EPYC).", "r²SCAN+rVV10 relaxation in VASP, 4 runs (113 to 114 atoms): 211 to 474 s each on 16 vCPUs (AMD EPYC, Intel Xeon).", "r²SCAN response to a field in VASP, with no result, 2 runs: 28 to 45 s each on 16 vCPUs (AMD EPYC).", "r²SCAN+rVV10 elastic constants in VASP, 4 runs (113 to 114 atoms): 604 to 760 s each on 16 vCPUs (AMD EPYC).", "HSE06 levels in VASP, 3 runs (113 to 114 atoms): 51 to 98 s each on 16 vCPUs (AMD EPYC, Intel Xeon).", "r²SCAN optical spectrum in VASP, 3 runs (113 to 114 atoms): 278 to 309 s each on 16 vCPUs (AMD EPYC).", "r²SCAN response to a field in VASP (114 atoms): 1,253 s on 16 vCPUs (AMD EPYC).", "r²SCAN+rVV10 force constants in VASP (114 atoms): 321 s on 16 vCPUs (Intel Xeon)."]}